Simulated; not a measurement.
{"formula": "Mg5ZnGa", "space_group": "P4/mmm", "property": "plasma frequency and Fermi velocity", "method": {"name": "r²SCAN", "program": "The DFT code and BoltzTraP2 26.3.1", "known_error": "In our tests on 28 metals, its plasma frequencies missed the measured ones by 13% in the median and were mostly too high, most of all in the magnets Fe and FeSn, at 1.7 and 2.6 times the measured."}, "notes": ["BoltzTraP2 interpolated the bands from 858 irreducible k-points. The sums over the Fermi surface are at 300 K, without spin–orbit coupling. The plasma frequency is Drude's, unscreened. All electrons are taken to have one mean free path λ, which isn't calculated. Correlations that make electrons heavier are left out."], "structure": {"cell": {"a": 4.466, "c": 7.365}, "sites": [["Mg", "1a", 0, 0, 0], ["Mg", "4i", 0, 0.5, 0.2836], ["Zn", "1d", 0.5, 0.5, 0.5], ["Ga", "1c", 0.5, 0.5, 0]], "relaxed_in": "r²SCAN", "starting_structure": "a calculated one from the Alexandria database"}, "values": {"plasma_frequency_eV": 7.08, "rms_fermi_velocity_1e5_m_per_s": 10.5, "resistivity_times_mean_free_path_1e-16_ohm_m2": 10.9, "lowest_plasma_frequency_eV": 7.01, "highest_plasma_frequency_eV": 7.23, "resistivity_times_mean_free_path_along_best_axis_1e-16_ohm_m2": 10.7, "resistivity_times_mean_free_path_along_worst_axis_1e-16_ohm_m2": 11.0}, "ground_state": {"method": "r²SCAN", "program": "dft", "energy_above_hull_meV_per_atom": 101, "magnetic_order": "none"}, "notes_on_the_results": {"notes": ["The plasma frequency is 7.01 eV in the ab plane and 7.23 along c, with a root mean square of 7.08. On their own k-mesh, these sums have 0.36 states per eV and atom at the Fermi level.", "The resistivity times λ is 11.0 × 10⁻¹⁶ Ω m² in the ab plane and 10.7 along c, with a harmonic mean of 10.9."]}, "run_times": {"this_property": ["r²SCAN single point with band energies, 2 runs (7 atoms, 294 k-points): 15 s (bands at 65 k-points) and 17 s (bands at 147 k-points) on 4 vCPUs (Intel Xeon).", "r²SCAN single point with band energies, 5 runs (7 atoms, 294 k-points): from 8 s (bands at 320 k-points) to 22 s (bands at 858 k-points) on 16 vCPUs, summing to 68 s.", "BoltzTraP2, band interpolation and Boltzmann transport, 4 runs (7 atoms, 6 bands): from 10 s (147 irreducible k-points) to 15 s (858 irreducible k-points) on 4 vCPUs (AMD EPYC), summing to 50 s.", "Together these used 24 vCPU-minutes."]}}